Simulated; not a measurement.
{"material": "amorphous Zn₄₆In₂₆Hf₁₅Ga₁₃ oxide", "nominal_atomic_percent": {"Ga": 5.54, "Hf": 6.4, "In": 11.09, "O": 57.36, "Zn": 19.62}, "how_its_cells_were_made": "The learned potential PET-MAD-S 1.6 cooled 6 melts of about 100 atoms (starting temperature 3100 to 3600 K) at 69 to 79 K/ps, with its pressure corrected to DFT's, to 45% of their starting temperature, and then to 300 K in a few ps. VASP, in r²SCAN+rVV10 without spin, then relaxed each glass's atoms and volume at 0 K. Springs kept the hot anions from pairing. So fast a quench leaves more disorder than a real glass has, and the composition may really crystallise or unmix.", "cell": "Number 5 of 6. One cell's values scatter about the glass's.", "atoms_in_the_cell": {"Ga": 6, "Hf": 6, "In": 12, "O": 59, "Zn": 20}, "structure": {"method": "A learned potential's quench, last relaxed in r²SCAN+rVV10 by our DFT code.", "cubic_cell_side_angstrom": 10.791, "positions_angstrom": {"Ga": [[4.4, 6.79, 2.95], [4.73, 8.57, 0.33], [10.07, 1.99, 8.68], [4.05, 4.59, 5.24], [5.11, 7.71, 5.71], [8.08, 7.07, 6.45]], "Hf": [[1.62, 0.9, 2.75], [1.44, 4.41, 7.77], [7.6, 0.16, 1.36], [9.38, 3.19, 1.25], [6.1, 2.48, 10.56], [4.98, 10.37, 8.17]], "In": [[0.1, 7.26, 8.0], [10.54, 9.01, 2.69], [1.67, 2.78, 0.08], [3.92, 1.61, 5.16], [9.08, 3.87, 6.16], [7.32, 7.94, 2.18], [7.03, 10.33, 5.29], [7.53, 7.79, 9.62], [0.09, 9.76, 10.36], [9.18, 5.6, 3.43], [2.32, 9.27, 5.32], [3.01, 7.7, 8.38]], "O": [[4.0, 9.85, 1.48], [3.29, 5.68, 3.84], [1.3, 8.99, 8.78], [8.6, 2.85, 7.95], [7.51, 0.96, 10.29], [6.99, 9.84, 3.02], [7.83, 3.68, 10.74], [0.47, 5.47, 3.74], [6.86, 8.26, 5.72], [6.18, 1.71, 1.64], [7.81, 6.57, 0.51], [7.48, 6.2, 8.1], [4.54, 6.52, 9.29], [1.53, 8.22, 3.68], [10.36, 5.13, 7.48], [9.51, 8.14, 6.75], [6.72, 9.28, 8.49], [2.76, 3.64, 9.2], [0.65, 7.56, 1.18], [8.4, 5.66, 5.35], [0.7, 2.47, 7.58], [10.11, 5.06, 1.37], [10.29, 2.83, 4.88], [3.8, 7.2, 1.22], [4.68, 3.38, 3.84], [8.86, 0.23, 5.66], [2.06, 2.25, 4.4], [0.05, 0.06, 3.68], [8.76, 1.5, 2.26], [4.45, 8.29, 4.09], [9.07, 7.64, 3.18], [5.6, 0.7, 4.43], [7.46, 2.83, 5.26], [3.02, 1.81, 1.44], [3.02, 10.75, 4.01], [1.65, 0.78, 9.92], [6.52, 8.96, 0.47], [6.44, 0.65, 7.22], [1.66, 6.12, 8.9], [4.76, 1.17, 9.63], [6.0, 3.6, 8.65], [6.15, 6.33, 2.75], [2.43, 4.56, 1.07], [1.27, 10.18, 1.38], [5.13, 4.12, 0.63], [9.26, 9.75, 1.02], [4.54, 3.16, 6.46], [4.19, 8.9, 6.84], [3.53, 0.74, 7.23], [10.42, 2.84, 10.27], [2.31, 4.69, 6.07], [7.98, 4.07, 2.63], [1.81, 7.55, 6.47], [1.03, 10.59, 6.38], [0.48, 2.56, 2.07], [5.0, 5.95, 6.2], [9.81, 0.14, 8.65], [9.66, 7.89, 9.64], [3.97, 9.27, 9.6]], "Zn": [[9.83, 6.72, 0.39], [6.48, 2.59, 6.86], [9.32, 1.29, 4.12], [2.35, 8.54, 1.85], [7.96, 4.42, 8.95], [6.76, 5.05, 1.31], [0.77, 1.62, 5.79], [3.66, 5.3, 10.52], [7.85, 0.13, 8.55], [1.71, 6.43, 4.87], [1.81, 0.13, 8.13], [3.98, 2.51, 8.24], [4.84, 10.19, 3.18], [3.87, 3.53, 2.1], [1.18, 5.79, 1.85], [10.02, 9.98, 6.72], [5.51, 5.42, 8.02], [0.93, 3.66, 3.79], [6.58, 2.78, 3.53], [3.32, 0.32, 0.11]]}}, "density": {"method": "The volume that VASP's r²SCAN+rVV10 gave after the learned potential's quench.", "known_error": "It was 4% from the measured density (root mean square) in 45 oxide glasses and dense films.", "g_per_cm3": 6.76}, "thermal_conductivity": {"method": "Calculated by the harmonic theory of Allen and Feldman, in r²SCAN+rVV10 without spin, by our plane-wave PAW DFT code. That relaxed the cell's atoms again at its volume, to 0.003 eV/Å, and found its force constants by perturbation theory, at 500 eV and Γ. They were interpolated to 4×4×4 wavevectors, with the long-ranged forces of the Born charges. A mode's diffusivity sums its couplings to the others by the heat flux, and we gave that sum's delta function a Gaussian's standard deviation of 0.95 meV, which is four spacings of the lower half of the modes. The modes have Bose–Einstein statistics, and the structure is frozen at every temperature. Anharmonicity, the long free paths of sound waves, any electrons' heat and a film's interfaces are left out.", "known_error": "It usually reads low, and it failed its check on films. For about 55 bulk oxide glasses at room temperature, it gave a median 0.8 of the measured value, and 0.65 to 1.1 for eight in ten. About a quarter of those were measured as diffusivities, which we multiplied by our own heat capacities. For 19 oxide and nitride films the median was 0.8 too, but that range was 0.5 to 1.6, and it predicted the changes between one laboratory's films no better than assuming none. In–Zn and In–Ga–Zn oxides read 0.45 to 0.75, and no oxide of Hf or Zr could be checked. Other temperatures are nearly unchecked, and the cold values can be much lower still, as Si₃N₄'s was at 100 K.", "at_300_k_w_per_m_k": 0.806, "along_x_y_and_z_at_300_k_w_per_m_k": [0.771, 0.867, 0.781], "by_temperature_w_per_m_k": {"100 K": 0.446, "150 K": 0.59, "200 K": 0.69, "250 K": 0.759, "300 K": 0.806, "400 K": 0.864, "500 K": 0.895, "600 K": 0.913}}, "dielectric_response": {"method": "Perturbation theory in r²SCAN+rVV10 by our DFT code, on a shifted 2×2×2 mesh, with the ions' part from the harmonic modes at Γ. One soft mode can dominate that part in a cell.", "known_error": "These weren't themselves checked against measurements. In 356 oxide cells both constants were a median 2% above those of a method in VASP, whose static constant erred by about 25% against measured oxides. That one was 1.6 to 1.8 times too high for five of nine films with much La or Zr, and only 0.4 to 0.6 of the four highest measured constants, those of Nb₂O₅, SrTa₂O₆, LaLuO₃ and a bismuth borate.", "electronic_dielectric_constant": 4.24, "static_dielectric_constant": 14.7, "mean_born_charges_e": {"Ga": 2.95, "Hf": 4.85, "In": 3.25, "O": -2.19, "Zn": 2.19}}, "run_times": ["r²SCAN+rVV10 relaxation, perturbation theory with a field and Allen–Feldman sums in our DFT code (103 atoms): 819 s on 16 vCPUs (AMD EPYC)."]}